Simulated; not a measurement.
{"formula": "Mn2PtAu6", "space_group": "C2/m", "property": "Bader charges", "method": {"name": "r²SCAN, with Bader's analysis of the density", "program": "our DFT code", "known_error": "In our tests on over 100 crystals, our DFT code's and VASP's mean charges of an element differed by 0.01 e in the median, and by about 0.3 e at most, in perchlorates, where our DFT code's match a calculation with all the electrons."}, "notes": ["Sites are numbered by element in the order of the structure's list, and are given only where an element's atoms differ by 0.05 e or more.", "A Bader charge is not an oxidation state: in a salt it's usually smaller, and in an alloy it also counts how the atoms share the space.", "Our own script averages the atoms' charges, and gives any maximum of the density on a bond between two like atoms of a non-metal or metalloid to those atoms.", "Electrons between the atoms, as in an electride, count as an atom's unless the density has a maximum there.", "The values leave out spin–orbit coupling.", "The remaining notes are on the crystal's structure and ground state.", "r²SCAN can give a metal moments that are too large, or that the real one lacks, and can choose the wrong order."], "values": {"mean_charges_e": {"Mn": 1.07, "Pt": -0.5, "Au": -0.27}, "charges_of_unlike_sites_e": {"Au1": -0.38, "Au2": -0.26, "Au3": -0.18}, "mean_basin_volumes_Å3": {"Mn": 10.9, "Pt": 18.5, "Au": 18.4}}, "structure": {"cell": {"a": 12.454, "b": 3.899, "c": 6.527, "beta": 108.11}, "sites": [["Mn", "4i", 0.445, 0, 0.6808], ["Pt", "2a", 0, 0, 0], ["Au", "4i", 0.1039, 0, 0.6612], ["Au", "4i", 0.2179, 0, 0.3373], ["Au", "4i", 0.3349, 0, -0.0014]], "relaxed_in": "r²SCAN", "starting_structure": "a calculated one from the Alexandria database"}, "ground_state": {"method": "r²SCAN", "program": "our DFT code", "energy_above_hull_meV_per_atom": 38, "magnetic_order": "antiferromagnetic"}, "run_times": {"this_property": ["Our DFT code, r²SCAN single point with Bader charges (18 atoms, 308 k-points, spin-polarised): 68 s on 16 vCPUs (AMD EPYC)."]}}